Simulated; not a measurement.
{"formula": "C10H21NO7", "space_group": "P2_1", "property": "electric field gradients and quadrupole couplings", "method": {"name": "r²SCAN+rVV10", "program": "dft", "known_error": "In our tests on 74 crystals, 83 quadrupole couplings of various elements lay typically 10% from the measured ones, and within 25% four times in five, though small ones can be far off."}, "notes": ["The gradients are for atoms at rest. Vzz is the tensor's principal value of largest size. A coupling is the size of eQVzz/h, for the isotope's tabulated quadrupole moment Q (Stone, IAEA, INDC(NDS)-0833, 2021). A site's number counts its element's sites in the structure's order.", "Our tests had no ²H, and no ¹⁴N in a molecule. Where water or a CH₃, NH₃ or NH₄ group turns, a measured coupling is an average, and can be far smaller.", "The remaining notes are on the crystal's structure and ground state.", "In a crystal of molecules, the gap in r²SCAN+rVV10 was typically 35 to 45% narrower than by G₀W₀ in our tests."], "caution": "Some of these results are doubtful; see the notes after them.", "structure": {"cell": {"a": 4.666, "b": 21.974, "c": 5.985, "beta": 89.92}, "sites": [["C", "2a", -0.0184, 0, 0.3198], ["C", "2a", 0.0997, 0.0541, 0.1902], ["C", "2a", 0.2013, 0.2672, 0.6008], ["C", "2a", 0.1974, 0.361, 0.3616], ["C", "2a", 0.2532, 0.0341, -0.0225], ["C", "2a", 0.3165, 0.148, 0.3409], ["C", "2a", 0.3562, 0.211, 0.6892], ["C", "2a", 0.3867, 0.3136, 0.4779], ["C", "2a", 0.3688, 0.4088, 0.2361], ["C", "2a", 0.5225, 0.1737, 0.5131], ["H", "2a", 0.0364, 0.252, 0.4847], ["H", "2a", 0.074, 0.5855, 0.8514], ["H", "2a", 0.1003, 0.3157, 0.0836], ["H", "2a", 0.0673, 0.3839, 0.4887], ["H", "2a", 0.1251, 0.515, 0.5272], ["H", "2a", 0.1142, 0.8128, 0.2639], ["H", "2a", 0.0998, 0.014, 0.8609], ["H", "2a", 0.1708, 0.4744, 0.7819], ["H", "2a", 0.147, 0.177, 0.9507], ["H", "2a", 0.1556, 0.9687, 0.3635], ["H", "2a", 0.1466, 0.6423, 0.3235], ["H", "2a", 0.2194, 0.442, 0.1662], ["H", "2a", 0.3563, 0.0724, 0.8945], ["H", "2a", 0.2963, 0.866, 0.8859], ["H", "2a", 0.4212, 0.0652, 0.4449], ["H", "2a", 0.3312, 0.7036, 0.5795], ["H", "2a", 0.4125, -0.0006, 0.0171], ["H", "2a", 0.5123, 0.2249, 0.8168], ["H", "2a", 0.519, 0.2912, 0.3514], ["H", "2a", 0.4746, 0.3553, 0.7636], ["H", "2a", 0.4875, 0.9326, 0.6485], ["O", "2a", -0.0007, 0.8316, 0.7845], ["O", "2a", 0.0706, 0.2966, 0.7879], ["O", "2a", 0.1511, 0.1714, 0.7868], ["O", "2a", 0.179, 0.1834, 0.2192], ["O", "2a", 0.3262, 0.6257, 0.3853], ["O", "2a", 0.4218, 0.8435, 0.3722], ["O", "2a", 0.4758, 0.8833, 0.9451], ["N", "2a", 0.2942, 0.0878, 0.3357]], "relaxed_in": "r²SCAN+rVV10", "starting_structure": "a measured one from the Crystallography Open Database"}, "values": {"sites": {"C1": {"Vzz_1e21_V_per_m2": 0.56, "asymmetry": 0.38}, "C2": {"Vzz_1e21_V_per_m2": 3.11, "asymmetry": 0.3}, "C3": {"Vzz_1e21_V_per_m2": 3.76, "asymmetry": 0.3}, "C4": {"Vzz_1e21_V_per_m2": 3.78, "asymmetry": 0.17}, "C5": {"Vzz_1e21_V_per_m2": -0.86, "asymmetry": 0.96}, "C6": {"Vzz_1e21_V_per_m2": 3.64, "asymmetry": 0.46}, "C7": {"Vzz_1e21_V_per_m2": 3.36, "asymmetry": 0.22}, "C8": {"Vzz_1e21_V_per_m2": 3.89, "asymmetry": 0.22}, "C9": {"Vzz_1e21_V_per_m2": 3.58, "asymmetry": 0.16}, "C10": {"Vzz_1e21_V_per_m2": 2.93, "asymmetry": 0.33}, "H1": {"Vzz_1e21_V_per_m2": 2.66, "asymmetry": 0.04, "isotope": "2H", "quadrupole_coupling_size_MHz": 0.184, "highest_NQR_line_MHz": 0.14}, "H2": {"Vzz_1e21_V_per_m2": 2.65, "asymmetry": 0.05, "isotope": "2H", "quadrupole_coupling_size_MHz": 0.183, "highest_NQR_line_MHz": 0.139}, "H3": {"Vzz_1e21_V_per_m2": 3.49, "asymmetry": 0.14, "isotope": "2H", "quadrupole_coupling_size_MHz": 0.241, "highest_NQR_line_MHz": 0.19}, "H4": {"Vzz_1e21_V_per_m2": 2.62, "asymmetry": 0.05, "isotope": "2H", "quadrupole_coupling_size_MHz": 0.181, "highest_NQR_line_MHz": 0.138}, "H5": {"Vzz_1e21_V_per_m2": 2.78, "asymmetry": 0.01, "isotope": "2H", "quadrupole_coupling_size_MHz": 0.192, "highest_NQR_line_MHz": 0.144}, "H6": {"Vzz_1e21_V_per_m2": 3.2, "asymmetry": 0.19, "isotope": "2H", "quadrupole_coupling_size_MHz": 0.221, "highest_NQR_line_MHz": 0.177}, "H7": {"Vzz_1e21_V_per_m2": 2.83, "asymmetry": 0.04, "isotope": "2H", "quadrupole_coupling_size_MHz": 0.196, "highest_NQR_line_MHz": 0.149}, "H8": {"Vzz_1e21_V_per_m2": 2.8, "asymmetry": 0.03, "isotope": "2H", "quadrupole_coupling_size_MHz": 0.193, "highest_NQR_line_MHz": 0.146}, "H9": {"Vzz_1e21_V_per_m2": 2.99, "asymmetry": 0.19, "isotope": "2H", "quadrupole_coupling_size_MHz": 0.207, "highest_NQR_line_MHz": 0.165}, "H10": {"Vzz_1e21_V_per_m2": 2.74, "asymmetry": 0.04, "isotope": "2H", "quadrupole_coupling_size_MHz": 0.189, "highest_NQR_line_MHz": 0.144}, "H11": {"Vzz_1e21_V_per_m2": 3.07, "asymmetry": 0.17, "isotope": "2H", "quadrupole_coupling_size_MHz": 0.212, "highest_NQR_line_MHz": 0.168}, "H12": {"Vzz_1e21_V_per_m2": 2.72, "asymmetry": 0.08, "isotope": "2H", "quadrupole_coupling_size_MHz": 0.188, "highest_NQR_line_MHz": 0.144}, "H13": {"Vzz_1e21_V_per_m2": 2.69, "asymmetry": 0.04, "isotope": "2H", "quadrupole_coupling_size_MHz": 0.186, "highest_NQR_line_MHz": 0.142}, "H14": {"Vzz_1e21_V_per_m2": 3.08, "asymmetry": 0.19, "isotope": "2H", "quadrupole_coupling_size_MHz": 0.213, "highest_NQR_line_MHz": 0.17}, "H15": {"Vzz_1e21_V_per_m2": 3.55, "asymmetry": 0.16, "isotope": "2H", "quadrupole_coupling_size_MHz": 0.245, "highest_NQR_line_MHz": 0.194}, "H16": {"Vzz_1e21_V_per_m2": 2.6, "asymmetry": 0.06, "isotope": "2H", "quadrupole_coupling_size_MHz": 0.18, "highest_NQR_line_MHz": 0.137}, "H17": {"Vzz_1e21_V_per_m2": 2.81, "asymmetry": 0.05, "isotope": "2H", "quadrupole_coupling_size_MHz": 0.194, "highest_NQR_line_MHz": 0.148}, "H18": {"Vzz_1e21_V_per_m2": 2.56, "asymmetry": 0.05, "isotope": "2H", "quadrupole_coupling_size_MHz": 0.177, "highest_NQR_line_MHz": 0.135}, "H19": {"Vzz_1e21_V_per_m2": 2.63, "asymmetry": 0.04, "isotope": "2H", "quadrupole_coupling_size_MHz": 0.182, "highest_NQR_line_MHz": 0.138}, "H20": {"Vzz_1e21_V_per_m2": 3.48, "asymmetry": 0.12, "isotope": "2H", "quadrupole_coupling_size_MHz": 0.24, "highest_NQR_line_MHz": 0.188}, "H21": {"Vzz_1e21_V_per_m2": 2.68, "asymmetry": 0.08, "isotope": "2H", "quadrupole_coupling_size_MHz": 0.185, "highest_NQR_line_MHz": 0.143}, "O1": {"Vzz_1e21_V_per_m2": -16.0, "asymmetry": 0.93, "isotope": "17O", "quadrupole_coupling_size_MHz": 9.9, "highest_NQR_line_MHz": 2.65}, "O2": {"Vzz_1e21_V_per_m2": -16.1, "asymmetry": 0.91, "isotope": "17O", "quadrupole_coupling_size_MHz": 9.94, "highest_NQR_line_MHz": 2.67}, "O3": {"Vzz_1e21_V_per_m2": -16.2, "asymmetry": 0.95, "isotope": "17O", "quadrupole_coupling_size_MHz": 10.1, "highest_NQR_line_MHz": 2.68}, "O4": {"Vzz_1e21_V_per_m2": -13.7, "asymmetry": 0.53, "isotope": "17O", "quadrupole_coupling_size_MHz": 8.5, "highest_NQR_line_MHz": 2.43}, "O5": {"Vzz_1e21_V_per_m2": 16.4, "asymmetry": 1.0, "isotope": "17O", "quadrupole_coupling_size_MHz": 10.1, "highest_NQR_line_MHz": 2.68}, "O6": {"Vzz_1e21_V_per_m2": -15.6, "asymmetry": 0.96, "isotope": "17O", "quadrupole_coupling_size_MHz": 9.63, "highest_NQR_line_MHz": 2.57}, "O7": {"Vzz_1e21_V_per_m2": -15.9, "asymmetry": 0.97, "isotope": "17O", "quadrupole_coupling_size_MHz": 9.83, "highest_NQR_line_MHz": 2.61}, "N": {"Vzz_1e21_V_per_m2": -6.95, "asymmetry": 0.21, "Vzz_axis": "at 90° to the line to its nearest atom, an H", "isotope": "14N", "quadrupole_coupling_size_MHz": 3.43, "highest_NQR_line_MHz": 2.75}}}, "ground_state": {"method": "r²SCAN+rVV10", "program": "dft", "energy_above_hull_meV_per_atom": 155, "magnetic_order": "none"}, "notes_on_the_results": {"notes": ["By Löwdin's projections, N's p orbital along the axis of Vzz holds 1.58 electrons, and the two across it 1.24 each on average. These counts move charge from anions to cations, so they compare only between sites with like neighbours, and to about 0.03 electron. In our tests such counts followed large changes of a gradient, but not always those of about 10%.", "Where the asymmetry is near 1, Vzz's sign and axis say little.", "The remaining notes are on the crystal's structure and ground state.", "Its volume ends 7% smaller than in the measured structure from which it began. The calculation leaves out thermal and zero-point expansion."]}, "run_times": {"this_property": ["r²SCAN+rVV10 single point with electric field gradients (78 atoms, 60 k-points): 33 s on 16 vCPUs (AMD EPYC).", "r²SCAN+rVV10 single point (78 atoms, 60 k-points): 49 s on 16 vCPUs (AMD EPYC).", "Together these used 22 vCPU-minutes."]}}